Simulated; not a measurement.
{"step": "N2H4* → 2 NH2*", "covered_by": "CH2CHCH2*, 2 in the cell, or 1.8 a nm²", "face": "Ir(211)", "about": "Part of a network of reactions for the thermal atomic layer deposition of Ir on itself. The slab was cut from the crystal at rev-vdW-DF2's lattice (a = 3.859 Å), and is 8.5 Å thick, with its lowest 50% of atoms held. It has (111) terraces three atoms wide, between (100) steps. In rev-vdW-DF2's tests of this slab with Cl, CO and an adatom, a finer k-mesh than the energies' moved an energy of adsorption by up to 0.008 eV (0.4%), a wider cell (where the site was the same) by 0.009 eV (0.5%), and more held layers by 0.02 eV (1.2%), where the percentages are of those energies' mean size.", "method": "Plane-wave PAW DFT in our DFT code. rev-vdW-DF2 made the structures and vibrations, from starts that learned potentials proposed, and r²SCAN+rVV10, optB88-vdW and RPBE are single points on those structures. optB88-vdW is close kin to rev-vdW-DF2, so their agreement shows little. RPBE has no dispersion, so it binds large fragments too weakly, to the slab and to each other. A star marks what is adsorbed. Energies are electronic, with no zero-point energy unless they say so. PET-MAD ran with D3 dispersion. The slab is Ir72, with its lowest 36 atoms held, in a cell of 1.09 nm² by 25 Å, with a dipole correction. Its k-mesh is 2×2 shifted for structures and 3×3 shifted for energies, which are extrapolated from a Gaussian smearing of 0.2 eV. Each energy had a search for lower electronic states. rev-vdW-DF2's also tested for a magnet, and the other methods have spin only where it found one. In a bond or a structure the slab's atoms are marked (s) and the layer's (l), and z is from the slab's highest atom under the layer alone. Atoms count as bonded within 1.22 times the sum of their covalent radii plus 0.1 Å, and hollows of different stacking aren't told apart. Wavenumbers are with the slab held still, so by the reduced mass the stretch of a bond to one of its atoms is too low, by up to about half where that atom is much the lighter. The layer is held still too, so the stretch of a heavy atom's bond to one of its light atoms can be several times too low. The layer's copies are spectators, and whatever the equation names is added to them. Every structure has that same count, which stay whole on the slab but are arranged anew, and its energy is taken against the layer alone, as its own search arranged it, which needn't be the lowest way. What is added can squeeze the spectators into the rest of a small cell, which can cost more than on a wide face at this coverage. Only a metal atom that is added, bare or in a complex, may bond to spectators, and not if one of its ligands is their like. Any other bond to one counts as another species, and so as another step. Whether such a layer would form, or last at a process's temperature, isn't tested here. Each reactant and product is at its lowest found, in a cell of its own with the whole layer.", "the_layer_alone_in_rev-vdW-DF2": {"copies_by_their_bonds": {"C to 1 Ir (×2); C to 2 Ir": 2}}, "search": "The learned potential PET-MAD began 18 scans and 40 guesses with the bonds half made, tried tops in 64 further arrangements of the spectators, and refined the lowest. DFT tried 3 of its lowest paths, and a lower one may exist. Moves between sites, of the spectators too, are taken to be faster than the step.", "known_errors": ["Against 15 barriers of small molecules on Ru, Rh, Ir and NiAl, derived from measurements (three are those of functionals that match molecular beams, one of them RPBE), the mean absolute error was 0.41 eV (46% of the mean size) in rev-vdW-DF2, 0.50 (55%) in r²SCAN+rVV10, 0.35 (39%) in optB88-vdW and 0.16 (18%) in RPBE. On average rev-vdW-DF2 put the 7 from the gas 0.56 eV (77%) too low, the 5 splittings on the surface 0.29 eV (31%) too low and the 3 recombinations 0.28 eV (22%) too high. In rev-vdW-DF2, 29 differences between them of over 0.2 eV (0.87 on average) were 58% off, and 86% had the right sign. So rev-vdW-DF2 missed our pass mark (0.2 eV and 25%, with differences under 50% off and 85% right in sign). RPBE met it. Trends between faces are barely tested. No measured case had a halogen, a precursor or a large ligand, or was on Mo or a silicide.", "That check is of clean faces. Among spectators only two values were checked, water's binding among O on Ru and CO's barrier to burning among O on Rh (with 0.44 of a layer, against the measured 0.5), and the mean absolute error was 0.18 eV (20% of the mean size) in rev-vdW-DF2, 0.33 (37%) in r²SCAN+rVV10, 0.18 (21%) in optB88-vdW and 0.27 (30%) in RPBE. These are too few for a pass.", "A lower arrangement may exist. A fragment that is no step's reactant has seldom had such a start.", "Of 161 random states and tops on covered faces, a search twice as long from another seed found one lower by over 0.1 eV for 29 (18%), by 1.12 eV at most, and only a higher one for 25. It found one for 1 of the 2 that had none.", "In 14 random cases with no spin in the narrower cells, VASP's r²SCAN+rVV10 gave the saddles' heights over their two ends within 0.008 eV of this program's on average (1.0% of their mean size), and 0.04 eV at worst."], "outcome": "The top is a saddle that was converged on DFT's forces, with a negative curvature along its mode. DFT relaxations from its two sides gave the structures before and after it. Those could stop at 0.05 eV/Å, so either may be a shelf and no true minimum.", "top_above_the_reactants_eV": {"covered": {"rev-vdW-DF2": 0.23, "r²SCAN+rVV10": 0.35, "optB88-vdW": 0.19, "RPBE": 0.19, "range": "0.16 eV, 67% of their mean size (0.16 eV without RPBE)"}, "clean": {"rev-vdW-DF2": 0.19, "r²SCAN+rVV10": 0.28, "optB88-vdW": 0.16, "RPBE": 0.14}}, "top_above_the_free_molecule_eV": {"covered": {"rev-vdW-DF2": -1.35, "r²SCAN+rVV10": -1.45, "optB88-vdW": -1.34, "RPBE": -0.41, "range": "1.04 eV, 91% of their mean size (0.11 eV without RPBE)", "signs": "agree"}, "clean": {"rev-vdW-DF2": -1.89, "r²SCAN+rVV10": -2.06, "optB88-vdW": -1.86, "RPBE": -1.09}}, "top_above_the_products_eV": {"covered": {"rev-vdW-DF2": 2.72, "r²SCAN+rVV10": 2.93, "optB88-vdW": 2.74, "RPBE": 2.81, "range": "0.21 eV, 7% of their mean size (0.21 eV without RPBE)"}, "clean": {"rev-vdW-DF2": 2.61, "r²SCAN+rVV10": 2.84, "optB88-vdW": 2.6, "RPBE": 2.59}}, "reaction_energy_eV": {"covered": {"rev-vdW-DF2": -2.49, "r²SCAN+rVV10": -2.58, "optB88-vdW": -2.55, "RPBE": -2.62, "range": "0.13 eV, 5% of their mean size (0.09 eV without RPBE)", "signs": "agree"}, "clean": {"rev-vdW-DF2": -2.42, "r²SCAN+rVV10": -2.56, "optB88-vdW": -2.44, "RPBE": -2.45}}, "rise_of_the_top_from_the_clean_face_eV": {"rev-vdW-DF2": 0.54, "r²SCAN+rVV10": 0.61, "optB88-vdW": 0.52, "RPBE": 0.68, "range": "0.16 eV, 27% of their mean size (0.09 eV without RPBE)", "signs": "agree"}, "rates": {"about": "By transition-state theory, at kT/h over the highest in free energy of the top and the two sides, with no tunnelling, diffusion or count of equivalent paths. Where two fragments meet, a constant is per site, and is to be multiplied by both coverages. The adsorbate's atoms vibrate harmonically on a rigid slab, with imaginary modes and those under 50 cm⁻¹ raised to that, which understates the entropy of what is loosely bound. They leave out the layer's own vibrations and the entropy of its arrangements.", "°C": [200, 300, 400], "forward": {"rev-vdW-DF2_zero_point_change_to_the_top_eV": -0.09, "rev-vdW-DF2_prefactor_over_the_top_at_300_°C_per_s": "1.2e+13", "log10_rate_constant_per_s": {"rev-vdW-DF2": [11.5, 11.8, 12.1], "r²SCAN+rVV10": [10.3, 10.9, 11.3], "optB88-vdW": [12.0, 12.3, 12.5], "RPBE": [11.9, 12.2, 12.4], "range": [1.7, 1.4, 1.2], "range_without_RPBE": [1.7, 1.4, 1.2]}}, "backward": {"rev-vdW-DF2_zero_point_change_to_the_top_eV": -0.03, "rev-vdW-DF2_prefactor_over_the_top_at_300_°C_per_s": "1.2e+13", "log10_rate_constant_per_s": {"rev-vdW-DF2": [-15.6, -10.6, -7.0], "r²SCAN+rVV10": [-17.8, -12.4, -8.6], "optB88-vdW": [-15.8, -10.7, -7.1], "RPBE": [-16.5, -11.3, -7.7], "range": [2.2, 1.8, 1.6], "range_without_RPBE": [2.2, 1.8, 1.6]}}, "from_the_gas": {"about": "Of an ideal gas that is trapped at every collision, and then either leaves or takes this step, on 15 sites a nm². It assumes a free way to where the path begins, which may be a ready hole in the layer, so the real chance may be orders of magnitude lower.", "collisions_per_site_and_s_at_10_Pa": [14000.0, 13000.0, 12000.0], "log10_chance_per_collision_if_the_way_in_is_free": {"rev-vdW-DF2": [0.0, 0.0, 0.0], "r²SCAN+rVV10": [0.0, 0.0, 0.0], "optB88-vdW": [0.0, 0.0, 0.0], "RPBE": [-0.1, -0.4, -0.7], "range": [0.1, 0.4, 0.7], "range_without_RPBE": [0.0, 0.0, 0.0]}}}, "in_rev-vdW-DF2": {"apart": {"N2H4*": "N to 1 Ir (×2)", "NH2*": "N to 2 Ir"}, "along_the_path": {"before": {"eV_against_the_top_on_the_structures_mesh": -0.23, "parting_N1–N4_Å": 1.48, "bonded": "N to 1 Ir (×2)"}, "top": {"eV_against_the_top_on_the_structures_mesh": 0.0, "parting_N1–N4_Å": 1.79, "bonded": "N to 1 Ir (×2)"}, "after": {"eV_against_the_top_on_the_structures_mesh": -1.12, "parting_N1–N4_Å": 2.82, "bonded": "N to 1 Ir (×2)"}}, "at_the_top": {"bonds_to_the_slab_Å": {"N1–Ir(s)": [2.03], "N4–Ir(s)": [2.03]}, "own_bonds_Å": {"N1–H2": 1.03, "N1–H3": 1.03, "N1–N4": 1.79, "N4–H5": 1.03, "N4–H6": 1.03}, "bader_charge_e": 0.04, "bader_charges_e": {"N1": -0.74, "H2": 0.37, "H3": 0.39, "N4": -0.75, "H5": 0.37, "H6": 0.4}, "work_function_eV": {"the_layer_alone": 4.35, "with_it": 3.68}, "wavenumbers_cm-1": "436i 73 91 229 441 450 565 606 862 918 954 978 1423 1452 3242 3260 3364 3384", "to_the_nearest_spectators_Å": ["H5–H(l) 2.12", "H2–H(l) 2.15"], "structure_Å": "N1 0.00 0.00 1.72; H2 -0.11 -0.47 2.63; H3 0.85 0.59 1.71; N4 -1.34 1.18 1.68; H5 -1.79 1.12 2.60; H6 -0.85 2.08 1.57; Ir(s) -0.27 -1.06 0.01; Ir(s) -2.37 0.67 0.01; H(l) -3.82 1.73 2.62; H(l) 1.09 -2.24 2.62"}}, "doubts": ["The barrier to getting through the layer from the gas has no estimate here, and may be what limits this step."], "run_times": ["a search for a fragment's layers with the learned potential PET-MAD (136 atoms): 4,141 s on 16 vCPUs (AMD EPYC).", "anneals by molecular dynamics, and relaxations with a learned potential, and not DFT (88 atoms): 62 s on one shared H100.", "relaxations with a learned potential, and not DFT (88 atoms): 2 s on one shared H100.", "rev-vdW-DF2 relaxation of a slab in our DFT code, 4 runs (88 atoms): 135 to 250 s each on 16 vCPUs (AMD EPYC).", "rev-vdW-DF2 single point on a slab in our DFT code, with a search for lower electronic states, 4 runs (88 to 94 atoms): 65 to 674 s each on 16 vCPUs (AMD EPYC, Intel Xeon).", "a search for a fragment's poses with the learned potential PET-MAD (78 atoms): 273 s on 16 vCPUs (Intel Xeon).", "a search for a step's saddles with the learned potential PET-MAD, 2 runs (78 to 94 atoms): 1,132 to 2,662 s each on 16 vCPUs (AMD EPYC).", "a search for a fragment's poses among spectators with the learned potential PET-MAD (94 atoms): 541 s on 16 vCPUs (AMD EPYC).", "rev-vdW-DF2 search for a saddle and its ends in our DFT code, with the learned potential PET-MAD choosing the steps (94 atoms): 4,312 s on 16 vCPUs (Intel Xeon).", "r²SCAN+rVV10 single point on a slab in our DFT code, with a search for lower electronic states, 2 runs (88 to 94 atoms): 213 to 243 s each on 16 vCPUs (AMD EPYC).", "optB88-vdW single point on a slab in our DFT code, with a search for lower electronic states, 2 runs (88 to 94 atoms): 73 to 123 s each on 16 vCPUs (AMD EPYC, Intel Xeon).", "RPBE single point on a slab in our DFT code, with a search for lower electronic states, 2 runs (88 to 94 atoms): 40 to 50 s each on 16 vCPUs (AMD EPYC).", "rev-vdW-DF2 force constants of an adsorbate by finite differences in our DFT code (94 atoms): 588 s on 16 vCPUs (AMD EPYC)."]}